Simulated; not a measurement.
{"formula": "VMnNi2", "space_group": "I4/mmm", "property": "magnetic ground state among collinear orders", "method": {"name": "r²SCAN", "program": "dft", "known_error": "On metals of V to Ni other than oxides and halides in our tests, it told rightly whether a magnet has a net moment or is an antiferromagnet in 82 of 96, made strong magnets' net moments 14% too large on average, and gave moments to 13 of 22 that have no magnetic order. Its competing phases and elements may have used any of our builds. Put on one zero, their energies agreed within 0.13 meV per atom in nine of ten, but about one magnetic run in fifty ended in another state."}, "notes": ["The moments are spins alone, and a site's is that within a sphere whose radius is about 0.4 of its atom's shortest bond.", "Plain r²SCAN's moments in the antiferromagnetic metals that we tested were about right where the measured ones are large, but 1 to 2 μB too high where those are about 2 μB or less. Plain r²SCAN also gives moments, small or large, to many metals that have no magnetic order."], "caution": "Some of these results are doubtful; see the notes after them.", "values": {"magnetic_order": "antiferromagnetic", "kind_of_order_is_decided_in_this_method": true, "net_moment_μB_per_formula_unit": 0.0, "site_moments_μB": {"V": [1.41, -1.41], "Mn": [3.28, -3.28]}, "list_of_orders": [{"order": "the ground state's order (spins opposed in all of the Mn–V pairs at 2.52 Å and none at 3.66 Å)", "energy_meV_per_magnetic_atom": -21}, {"order": "spins opposed in all of the Mn–V pairs at 2.52 Å and half at 3.66 Å", "energy_meV_per_magnetic_atom": -8.8}, {"order": "Mn opposed to V (spins opposed in all of the Mn–V pairs at 2.52 Å and all at 3.66 Å)", "energy_meV_per_magnetic_atom": 0}, {"order": "spins opposed in half of the Mn–V pairs at 2.52 Å and all at 3.66 Å (0.6 μB on V)", "energy_meV_per_magnetic_atom": 173}]}, "structure": {"cell": {"a": 3.599, "c": 7.243}, "sites": [["V", "2a", 0, 0, 0], ["Mn", "2b", 0, 0, 0.5], ["Ni", "4d", 0, 0.5, 0.25]], "relaxed_in": "r²SCAN", "starting_structure": "a calculated one from the Alexandria database"}, "ground_state": {"method": "r²SCAN", "program": "dft", "energy_above_hull_meV_per_atom": 29}, "notes_on_the_results": {"notes": ["By their coarse meshes of k-points, the list's energies can be several meV off.", "The crystal lies 29 meV per atom above another structure of this formula, one from Alexandria in space group P4/mmm.", "Spins are opposed in all of the Mn–V pairs at 2.54 Å and in none of the Mn–Mn pairs at 3.60 Å. The spins form alternating (100) layers, 1.8 Å apart.", "This is the lowest state found from 11 collinear starts. The list's distances and energies, per V or Mn atom, are from rougher runs with fewer k-points, on the structure relaxed from parallel spins. With the two compared states relaxed and with the full k-points, this state lies 23 meV per V or Mn atom below the state that parallel spins led to. Some spins of a parallel start turned over by themselves, so there is no relaxed parallel state to compare with. The list leaves out further states, from +219 up."]}}